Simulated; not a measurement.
{"formula": "MgCrO4", "space_group": "C2/m", "property": "surface energy and band edges", "of": {"face": "(1 1 0)", "termination": "O, with O at 0.21 Å and Mg at 0.46 Å beneath it as cut"}, "method": {"name": "r²SCAN on a slab, with HSE06 for the band edges that are marked so", "program": "dft", "known_error": "In our tests on ten faces, ionisation energies were on average 0.4 eV off in HSE06 and 0.8 in r²SCAN, and up to 1.1 and 1.7 too low (MgO), and seven faces' affinities 0.3 and 0.4 eV off on average, and up to 0.9 and 1.2; the surface energy is untested."}, "notes": ["The cut breaks 8.9 Mg–O (2.10 to 2.15 Å) bonds per nm², for the two new faces together.", "The slab is bare and stoichiometric. A learned potential (PET-OMat) chose its cut and starting positions, from which r²SCAN relaxed it, with its middle held. A reconstruction may have been missed.", "The remaining notes are on the crystal's structure and ground state.", "A real form can lie above another if it is made at high pressure or temperature. DFT can also misrank two forms, as r²SCAN puts rutile above anatase, and hcp Co above bcc.", "In a chromate or an alkali metal's vanadate, the gap in r²SCAN can be too wide, as four were by 15 to 23% in our tests."], "values": {"surface_energy_J_per_m2": 0.35, "ionisation_energy_eV": 7.3, "electron_affinity_eV": 4.66, "ionisation_energy_hse06_eV": 8.07, "electron_affinity_hse06_eV": 4.29, "gap_at_face_eV": 2.64, "tensile_surface_stress_averaged_over_directions_N_per_m": 1.3, "outer_atoms_move_out_from_slab_middle_A": {"O": -0.1}}, "structure": {"cell": {"a": 9.92, "b": 9.125, "c": 6.743, "beta": 103.89}, "sites": [["Mg", "4g", 0, 0.1806, 0], ["Mg", "4i", 0.2043, 0, 0.3641], ["Cr", "4h", 0, 0.2551, 0.5], ["Cr", "4i", 0.2754, 0, 0.9108], ["O", "4i", 0.143, 0, 0.0373], ["O", "4i", 0.2135, 0, 0.6667], ["O", "8j", 0.0441, 0.1556, 0.3167], ["O", "8j", 0.133, 0.3533, 0.6038], ["O", "8j", 0.136, 0.3524, 0.0233]], "relaxed_in": "r²SCAN", "starting_structure": "a calculated one from the Materials Project", "slab": {"atoms": 72, "thickness_A": 19.9, "surface_cell": {"a": 6.74, "b": 6.74, "gamma": 79.8}}}, "ground_state": {"method": "r²SCAN", "program": "dft", "energy_above_hull_meV_per_atom": 14, "magnetic_order": "none"}, "notes_on_the_results": {"notes": ["Another cut of this face gives 0.42 J/m².", "The remaining notes are on the crystal's structure and ground state.", "The crystal lies 14 meV per atom above another structure of this formula, one from the Materials Project in space group Cmcm."]}, "run_times": {"this_property": ["The learned potential PET-OMat, first guess at the structure, which DFT may not use (24 atoms): 10 s on 4 vCPUs (Intel Xeon).", "The learned potential PET-OMat, screening and relaxations of candidate slabs, 4 runs: from 2.1 min (at most 128 atoms, 1 face) to 14 min (at most 128 atoms, 12 faces) on 16 vCPUs, summing to 27 min.", "r²SCAN relaxation in a fixed cell, 3 runs (cell with vacuum): from 3 s (48 atoms, 9 k-points, 4 steps) to 4 s (48 atoms, 9 k-points, 6 steps) on one H100 GPU, summing to 11 s.", "r²SCAN relaxation in a fixed cell (48 atoms, 9 k-points, cell with vacuum, 5 steps): 58 s on 4 vCPUs (AMD EPYC 9R45).", "r²SCAN single point, 6 runs: from 16 s (24 atoms, 36 k-points) to 66 s (48 atoms, 9 k-points, cell with vacuum) on 4 vCPUs, summing to 3.8 min.", "r²SCAN single point (72 atoms, 9 k-points, cell with vacuum): 3 s on one H100 GPU.", "r²SCAN relaxation in a fixed cell, 4 runs (cell with vacuum): from 17 s (72 atoms, 9 k-points, 4 steps) to 34 s (72 atoms, 9 k-points, 5 steps) on 16 vCPUs, summing to 99 s.", "r²SCAN single point, 6 runs (cell with vacuum): from 10 s (72 atoms, 4 k-points) to 50 s (120 atoms, 9 k-points) on 16 vCPUs, summing to 1.9 min.", "r²SCAN single point, 3 runs (48 atoms, 4 k-points, cell with vacuum): 35 to 47 s each on 4 vCPUs (Intel Xeon), summing to 2.1 min.", "r²SCAN single point with band energies, 4 runs (9 k-points, cell with vacuum): from 50 s (72 atoms, bands at 13 k-points) to 2.5 min (120 atoms, bands at 17 k-points) on 16 vCPUs (Intel Xeon), summing to 6.2 min.", "r²SCAN single point with band energies, 2 runs (24 atoms, bands at 1 k-point): 9 s (3×3×3 k-mesh) and 12 s (45 k-points) on 4 vCPUs (Intel Xeon).", "HSE06 single point with band energies (24 atoms, 45 k-points, bands at 4 k-points): 65 s on 16 vCPUs (Intel Xeon).", "HSE06 single point, 4 runs (4 k-points, cell with vacuum): from 20 s to 96 s (both of those: 48 atoms) on 16 vCPUs, summing to 3.6 min.", "Together these used 12 vCPU-hours and 14 s of an H100.", "These runs were for 4 cuts of its faces together."]}}